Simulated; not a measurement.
{"formula": "Ca3NiCu2Al6", "space_group": "R-3m", "property": "relaxed structure and formation energy", "method": {"name": "r²SCAN", "program": "dft", "known_error": "On alloys and other crystals with few anions or none in our tests, it missed measured formation enthalpies by 0.05 eV per atom and volumes by 1.5% on average. Its competing phases and elements may have used any of our builds. Put on one zero, their energies agreed within 0.13 meV per atom in nine of ten, but about one magnetic run in fifty ended in another state."}, "notes": ["A learned potential took the relaxation's first steps, and DFT finished it. No distortion of lower symmetry was looked for, except any that an order of spins or orbitals brings, so the crystal may be unstable against one.", "The hull is built from a list of measured and predicted phases of these elements, in the same method. Most of those were relaxed by a learned potential and then loosely by DFT, which in a few left the potential's cell as it was.", "In our tests the cohesive energies of 22 transition metals missed by 0.4 eV per atom on average, and a compound carries its elements' errors in proportion.", "The states at the Fermi level are averaged over about 0.1 eV.", "A label such as Ca1 counts that element's sites, in the structure's order.", "Our list of phases has no other structure of this formula, so none was compared."], "values": {"formation_energy_eV_per_atom": -0.362, "energy_above_hull_meV_per_atom": 46, "cohesive_energy_eV_per_atom": 3.72, "band_gap_eV": 0.0, "states_at_fermi_level_per_eV_per_atom": 0.33, "unenhanced_sommerfeld_coefficient_mJ_per_K2_per_mol_of_atoms": 0.78, "density_g_per_cm3": 3.57, "volume_Å3_per_atom": 18.13, "magnetic_order": "none", "dimensions_of_bonding": 3, "is_polar": false, "nearest_neighbours_Å": {"Cu–Al": 2.54, "Ni–Al": 2.67, "Ca–Al": 3.16, "Ca–Cu": 3.16}, "neighbours": {"Ca1": "6 Cu at 3.16 Å, 12 Al at 3.40 Å and 2 Ca at 3.62 Å", "Ca2": "9 Al (3 at 3.16 and 6 at 3.17 Å), 3 Ni at 3.21 Å and 4 Ca (3 at 3.36 and 1 at 3.62 Å)", "Ni": "6 Al at 2.67 Å and 6 Ca at 3.21 Å [icosahedron]", "Cu": "6 Al (3 at 2.54 and 3 at 2.59 Å), 3 Ca at 3.16 Å and 3 Cu at 3.16 Å", "Al": "2 Cu at 2.54 and 2.59 Å, 1 Ni at 2.67 Å, 4 Al (2 at 2.71 and 2 at 2.77 Å) and 5 Ca (1 at 3.16, 2 at 3.17 and 2 at 3.40 Å) [icosahedron]"}, "lowest_mixture_of_other_formulas": [{"formula": "CaCuAl2", "space_group": "Cmcm", "share_of_atoms": 0.667, "formation_energy_eV_per_atom": -0.362, "structure_is_by_analogy": true}, {"formula": "CaNiAl2", "space_group": "Cmcm", "share_of_atoms": 0.333, "formation_energy_eV_per_atom": -0.5, "structure_is_by_analogy": true}], "energy_above_that_mixture_meV_per_atom": 46}, "structure": {"cell": {"a": 5.482, "c": 25.078}, "sites": [["Ca", "3a", 0, 0, 0], ["Ca", "6c", 0, 0, 0.1443], ["Ni", "3b", 0, 0, 0.5], ["Cu", "6c", 0, 0, 0.3339], ["Al", "18h", 0.1649, 0.8351, 0.4138]], "relaxed_in": "r²SCAN", "before_relaxation": {"source": "a calculated one from the Open Quantum Materials Database", "space_group": "R-3m", "cell": {"a": 5.51, "c": 25.209}, "sites": [["Ca", "3a", 0, 0, 0], ["Ca", "6c", 0, 0, 0.1441], ["Ni", "3b", 0, 0, 0.5], ["Cu", "6c", 0, 0, 0.3339], ["Al", "18h", 0.1652, 0.8348, 0.4144]]}}, "notes_on_the_results": {"notes": ["The formation energy is relative to fcc Ca, ferromagnetic fcc Ni, fcc Cu and fcc Al.", "No lower state came from starting with parallel or opposed spins."]}, "run_times": {"relaxation_and_ground_state": ["The learned potential PET-OMat, first guess at the structure, which DFT may not use (12 atoms): 8 s on 4 vCPUs (AMD EPYC).", "r²SCAN single point, 6 runs (12 atoms): from 11 s (200 k-points, light settings) to 25 s (196 k-points, spin-polarised, light settings) on 4 vCPUs (AMD EPYC), summing to 1.7 min.", "r²SCAN single point, 3 runs (24 atoms, spin-polarised, light settings): from 12 s (98 k-points) to 25 s (100 k-points) on 16 vCPUs (AMD EPYC), summing to 57 s.", "r²SCAN relaxation (12 atoms, 196 k-points, 4 steps): 7 s on 16 vCPUs (AMD EPYC).", "r²SCAN single point with band energies (12 atoms, 196 k-points, bands at 150 k-points): 13 s on 16 vCPUs (AMD EPYC).", "Together these used 28 vCPU-minutes."]}}